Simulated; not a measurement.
{"formula": "MgSb2Te4", "space_group": "R-3m", "property": "refractive index and optical absorption", "method": {"name": "r²SCAN+rVV10 by independent particles, moved to HSE06's gap, without excitons, local fields, phonons or spin–orbit coupling", "program": "dft", "known_error": "In our test on PbTe, whose gap spin–orbit coupling nearly closes, this method falsely made it a solar cell of 28% efficiency."}, "notes": ["Local fields would lower the index and the absorption most for light polarised perpendicular to its layers. In our tests on four layered semiconductors, that index less the one within the layers was 0.2 to 0.6 too high, so a large birefringence may be half the real one, and a small one many times too small or of the wrong sign. If p, d or f levels of Sb and Te form a band edge, spin–orbit coupling mixes them, which can brighten a weak or forbidden transition, though not one that parity forbids, and can shrink the spread between polarisations.", "The remaining notes are on the crystal's structure and ground state.", "The ground state's two gaps alone don't show whether spin–orbit coupling has inverted the bands.", "Without spin–orbit coupling, a narrow gap in r²SCAN+rVV10 of a compound of Sb, Te, Hg or Tl can be too wide as well as too narrow.", "With spin–orbit coupling a gap in r²SCAN+rVV10 is usually too narrow, unless the bands are inverted, so it needn't be nearer the real one than the gap without."], "caution": "Some of these results are doubtful; see the notes after them.", "structure": {"cell": {"a": 4.28, "c": 41.26}, "sites": [["Mg", "3a", 0, 0, 0], ["Sb", "6c", 0, 0, 0.4224], ["Te", "6c", 0, 0, 0.1295], ["Te", "6c", 0, 0, 0.2936]], "relaxed_in": "r²SCAN+rVV10", "starting_structure": "a calculated one from the Alexandria database"}, "values": {"refractive_index_at_long_wavelengths": 4.56, "electronic_permittivity": 20.8, "refractive_index_at_589_nm": 5.63, "refractive_index_at_589_nm_by_polarisation": {"across c": 5.32, "along c": 6.23}, "birefringence_at_long_wavelengths": 0.273, "birefringence_at_589_nm": 0.91, "abbe_number": null, "onset_of_direct_absorption_at_1_per_μm_eV": 1.1, "onset_above_band_gap_eV": 0.33, "onset_of_direct_absorption_at_10_per_μm_eV": 1.24, "direct_absorption_at_589_nm_per_μm": 57, "efficiency_of_an_ideal_solar_cell_0.5_μm_thick_by_direct_absorption_percent": 21.1}, "ground_state": {"method": "r²SCAN+rVV10", "program": "dft", "energy_above_hull_meV_per_atom": 14, "magnetic_order": "none"}, "notes_on_the_results": {"notes": ["Spin–orbit coupling takes much of HSE06's gap, so this spectrum, which lacks it, may be far from the real one.", "Every transition is moved up by 0.16 eV, which makes the least direct gap 0.77 eV, as in HSE06. That is also its band gap.", "The transition across r²SCAN+rVV10's least direct gap, at Γ, is weak: its Kane energy 2|p|²/m is 0.63 eV, as a mean over polarisations (0.00 across c and 1.9 along c). The first transition at that point whose mean Kane energy is 1 eV or more lies 0.40 eV higher.", "Direct absorption that is under 1 per μm, but can still matter in a thick piece, begins at the least direct gap of 0.77 eV.", "Some polarisation reaches 1 per μm at 1.01 eV, and at 1.11 eV all of them do, a spread of 0.11 eV. By axis, it is first reached at 1.11 eV across c and 1.01 eV along c.", "Up to 8 eV, the mean ε₂, smoothed, has peaks of 38 at 2.8 eV and 4.9 at 5.7 eV.", "Light of 589 nm lies above the direct gap, so the index there is the real part of a complex one, which we haven't tested and which can change fast with the wavelength. The mean index doesn't rise from 656 nm to 486, where it is 5.50 and 5.19, so it has no Abbe number.", "Sunlight (AM1.5G) offers 56.5 mA/cm² above the band gap of 0.77 eV, of which a film 500 nm thick on a mirror, with no reflection at its front, absorbs 47.4. With only the radiative loss of a perfect absorber with that gap, a film's efficiency would be 21.1%.", "Spin–orbit coupling, which is left out, narrows the least direct gap by 0.31 eV, and may move the onsets by as much. A solar cell's efficiency could be far from this one.", "The onsets share the error of HSE06's gap. In our tests on 27 semiconductors to which it gave under 1 eV, HSE06 missed the measured gap by 0.2 eV on average."]}, "run_times": {"this_property": ["HSE06 single point with band energies (7 atoms, 100 k-points, bands at 5 k-points): 30 s on 16 vCPUs (AMD EPYC).", "r²SCAN+rVV10 single point with independent-particle optics, 2 runs (7 atoms, 169 k-points): 24 s (1 k-point for the optics, 12 empty bands) and 2.8 min (39 empty bands) on 4 vCPUs (AMD EPYC).", "Together these used 21 vCPU-minutes."]}}